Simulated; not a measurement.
{"formula": "TlMo6O17", "space_group": "P-3m1", "property": "surface energy and work function", "of": {"face": "(1 0 -1 2)", "terminations": ["O, with O at 0.11 Å, Tl (out of TlO) at 0.19 Å and MoO at 1.68 Å beneath it as cut", "O, with O at 0.11 Å, O (out of TlO) at 0.19 Å and MoO at 1.68 Å beneath it as cut"]}, "method": {"name": "r²SCAN on a slab", "program": "dft", "known_error": "In our r²SCAN tests, work functions were 0.2 eV too low on average and up to 0.7 (37 faces of 16 crystals), and five elements' mean surface energies within 21% of measurement; compounds' are untested."}, "notes": ["The surface stress is rough: in our test on one face of a metal, it went from 0.8 to 1.9 N/m with the mesh and the thickness.", "The cut isn't flat, but goes round some atoms.", "The cut breaks 6.4 Tl–O (2.98 to 3.21 Å) and 5.3 Mo–O (1.87 to 2.11 Å) bonds per nm², for the two new faces together.", "The slab's two sides differ, so its energy and stress are their means, and any pair of numbers is in the order of the terminations.", "The slab's atoms weren't shaken in DFT, so any distortion that orders the orbitals at the face may have been missed. In our tests with a U on six faces whose ions have a choice of orbitals, shaking lowered two surface energies, by 12 and 23%.", "The slab is bare and stoichiometric. A learned potential (PET-OMat) chose its cut and starting positions, from which r²SCAN relaxed it, with its middle held. A reconstruction may have been missed, and no other thickness was tried.", "The values leave out spin–orbit coupling."], "caution": "Some of these results are doubtful; see the notes after them.", "structure": {"cell": {"a": 5.543, "c": 14.039}, "sites": [["Tl", "1a", 0, 0, 0], ["Mo", "2c", 0, 0, 0.2866], ["Mo", "2d", "1/3", "2/3", 0.1414], ["Mo", "2d", "1/3", "2/3", 0.569], ["O", "2d", "1/3", "2/3", 0.0184], ["O", "3f", 0.5, 0, 0.5], ["O", "6i", 0.1587, 0.8413, 0.1827], ["O", "6i", 0.1637, 0.8363, 0.6535]], "relaxed_in": "r²SCAN", "starting_structure": "a calculated one from the Materials Project", "slab": {"atoms": 72, "thickness_A": 11.9, "surface_cell": {"a": 5.54, "b": 17.01, "gamma": 90.0}}}, "values": {"mean_surface_energy_J_per_m2": 0.66, "work_function_eV": [4.35, 6.22], "mean_tensile_surface_stress_averaged_over_directions_N_per_m": 0.8, "outer_atoms_move_out_from_slab_middle_A": [{"O": 0.08}, {"O": -0.09}]}, "ground_state": {"method": "r²SCAN", "program": "dft", "energy_above_hull_meV_per_atom": 0, "magnetic_order": "none"}, "notes_on_the_results": {"notes": ["In r²SCAN+U (U = 2.7 eV on Mo) the crystal is a metal. Here it's relaxed and cut without the U, which our slabs keep only for closed shells, or for magnets with a clear gap. The slab's d or f electrons may still have settled in other orbitals than the crystal's, which isn't checked directly.", "The remaining notes are on the crystal's structure and ground state.", "The ground state's Fermi level lies about 0.9 eV above a gap of about 1.5 eV, with 3 electrons between them for every 24 atoms."]}, "run_times": {"this_property": ["The learned potential PET-OMat, first guess at the structure, which DFT may not use (24 atoms): 24 s on 4 vCPUs (Intel Xeon).", "The learned potential PET-OMat, screening and relaxations of candidate slabs, 4 runs: from 2.5 min (at most 112 atoms, 1 face) to 8.8 min (at most 112 atoms, 10 faces) on 16 vCPUs, summing to 21 min.", "r²SCAN relaxation in a fixed cell (48 atoms, 28 k-points, cell with vacuum, 6 steps): 28 s on 16 vCPUs (Intel Xeon 6975P-C).", "r²SCAN single point (48 atoms, 60 k-points, cell with vacuum): 1.8 min on 4 vCPUs (AMD EPYC 9R45).", "r²SCAN single point (48 atoms, 300 k-points): 1.9 min on 16 vCPUs (Intel Xeon).", "r²SCAN relaxation in a fixed cell, 3 runs (72 atoms, 21 k-points, cell with vacuum): from 3.9 min (8 steps) to 6.5 min (9 steps) on 16 vCPUs (Intel Xeon), summing to 17 min.", "r²SCAN single point, 5 runs: from 34 s (24 atoms, 680 k-points) to 5.7 min (72 atoms, 40 k-points, cell with vacuum) on 16 vCPUs, summing to 15 min.", "Together these used 15 vCPU-hours.", "These runs were for 4 cuts of its faces together."]}}